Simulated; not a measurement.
{"subject": "Segregation of Ni in place of Si to the (112)[1-10] symmetric tilt boundary of WSi2 (C11b)", "series": ["Guests in place of Si at the (112)[1-10] symmetric tilt boundary of WSi2 (C11b), in which the guest changes", "Ni in place of Si at the grain boundaries of WSi2 (C11b), in which the boundary changes"], "method": "Plane-wave PAW r²SCAN, at a cutoff of 480 eV, with no spin–orbit coupling, zero-point energy or entropy. The periodic cell has 168 sites and one guest for every 0.82 nm² of the boundary, 9.1 Å from its images. Its size is fixed, and its second boundary, whose atoms are held, is 14.1 Å away. The learned potential PET-MAD proposed forms at the boundary from 36 starts. r²SCAN relaxed 5 of those forms, mostly the likeliest to be lowest. The perfect crystal, in a cell of 81 sites, was searched likewise. Throughout, the perfect crystal included, the guest replaces one Si atom. It may prefer another sort of site, which isn't compared here. A guest beside a vacancy wasn't tried, and a large one may lie lower there. Relaxations ran to 0.015 eV/Å, looser than the program's default, on 5 k-points with a Gaussian smearing of 0.25 eV. Each energy is a single point on 24 k-points, at a smearing of 0.15 eV, with a search for lower electronic states, extrapolated to no smearing. In those the program solves a few k-points and interpolates to the rest, which isn't its default, and the search's trials take a coarser mesh. The other cells' meshes are about as dense. The other methods are such single points on r²SCAN's lowest structures, scaled to their own volume of WSi2: PBEsol (360 eV, lengths × 0.9988) and RPBE (360 eV, lengths × 1.011). Neighbours are an element's atoms up to 1.25 times as far as its nearest. A segregation energy is a form's energy less that of the guest's lowest form in the perfect crystal, so a negative one means that the boundary binds it. Whether the guest would dissolve or precipitate isn't tested.", "known_errors": "In our tests on 6 cases in conducting compounds, twice the area moved the lowest segregation energy by 0.03 eV on average (3% of the mean size, and at most 0.05 eV), and the change in the work of separation by 0.02 eV on average (2% of the mean size, and at most 0.03 eV). Harder searches on other potentials found a form over 0.05 eV lower, in the bulk or at the boundary, in 1 of 20 random cases, and on the faces in 1 of 20. The wider cells were of NiAl, RuAl and TiN, the searches were in those, ZrN and TaN, and neither had a silicide or an antisite. In MoSi2 and WSi2 a defect's energy can converge slowly with the cell's size. So a weak binding's sign may differ at a lower coverage. For Si sites at this twin the two cells' errors mostly cancel, so the perfect crystal's usual cell is kept. ", "lab_check": "Too few measurements could be compared to pass or fail our segregation energies in conducting compounds. Against the only one, a loosely measured free energy in NiAl, r²SCAN bound the guest too strongly, by 438% of the measured size.", "clean_boundary": {"method": "r²SCAN", "crystal": "C11b", "disorientation_deg": 60.27, "energy_J_m2": 1.663, "excess_volume_A": 0.39, "work_of_separation_J_m2": 3.43, "roomiest_hole_radius_A": 2.3, "roomiest_hole_radius_in_the_bulk_A": 1.74, "repeat_in_coincidence_cells": 1, "found_by": "A search of 8,055 trials on interatomic potentials, ranked by the learned PET-MAD, varied the grains' slide, the boundary's number of atoms and its repeat, at the crystal's composition. r²SCAN relaxed the lowest candidates, and this is the lowest of those that ended soundly, or the simplest that ties with it. Another form lies within 3% of its energy."}, "in_the_perfect_crystal": [{"form": "in place of Si", "r²SCAN": {"site_without_the_guest": {"neighbours": "9 Si at a mean 2.88 Å and 5 W at a mean 2.61 Å", "Voronoi_volume_A3": 13.4}, "guest_to_neighbours_A": {"Si": [2.46, 2.46, 2.46, 2.46, 2.51], "W": [2.64, 2.69, 2.69, 2.7, 2.7]}, "guest_Voronoi_volume_A3": 12.8, "largest_move_of_the_host_A": 0.14, "guest_Bader_charge_e": -0.29, "guest_Hirshfeld_moment_muB": 0.32}, "PBEsol": {"guest_Hirshfeld_moment_muB": 0.0}, "RPBE": {"guest_Hirshfeld_moment_muB": 0.0}}], "at_the_boundary": [{"form": "off its site, on the plane, with one Si site left empty 1.8 Å away", "such_places_per_nm2": 9.75, "r²SCAN": {"site_without_the_guest": {"neighbours": "4 Si at a mean 2.47 Å and 4 W at a mean 2.62 Å", "Voronoi_volume_A3": 14.0}, "guest_off_that_site_A": 1.82, "guest_to_neighbours_A": {"Si": [2.16, 2.2, 2.2], "W": [2.57, 2.57, 2.74, 2.9]}, "guest_Voronoi_volume_A3": 13.7, "largest_move_of_the_host_A": 1.35, "guest_Bader_charge_e": -0.84, "guest_Hirshfeld_moment_muB": 0.0, "segregation_energy_eV": -0.95}, "PBEsol": {"guest_Hirshfeld_moment_muB": 0.0}, "RPBE": {"guest_Hirshfeld_moment_muB": 0.0}}, {"form": "in place of Si, 1.3 Å from the plane (the roomiest site)", "such_places_per_nm2": 9.75, "r²SCAN": {"site_without_the_guest": {"neighbours": "5 W at a mean 2.66 Å and 5 Si at a mean 2.65 Å", "Voronoi_volume_A3": 14.6}, "guest_to_neighbours_A": {"Si": [2.32, 2.32, 2.45, 2.47, 2.63], "W": [2.65, 2.73, 2.73, 2.76, 2.84]}, "guest_Voronoi_volume_A3": 13.3, "largest_move_of_the_host_A": 0.3, "guest_Bader_charge_e": -0.45, "guest_Hirshfeld_moment_muB": 0.0, "segregation_energy_eV": -0.38}}, {"form": "in place of Si, 3.6 Å from the plane (the tightest site)", "such_places_per_nm2": 9.75, "r²SCAN": {"site_without_the_guest": {"neighbours": "5 Si at a mean 2.57 Å and 5 W at a mean 2.60 Å", "Voronoi_volume_A3": 13.0}, "guest_to_neighbours_A": {"Si": [2.25, 2.41, 2.49, 2.51, 2.51], "W": [2.62, 2.67, 2.67, 2.67, 2.72]}, "guest_Voronoi_volume_A3": 12.4, "largest_move_of_the_host_A": 0.16, "guest_Bader_charge_e": -0.37, "guest_Hirshfeld_moment_muB": 0.0, "segregation_energy_eV": -0.33}}, {"form": "in place of Si, 2.8 Å from the plane", "such_places_per_nm2": 9.75, "r²SCAN": {"site_without_the_guest": {"neighbours": "5 W at a mean 2.64 Å and 9 Si at a mean 2.86 Å", "Voronoi_volume_A3": 13.7}, "guest_to_neighbours_A": {"Si": [2.46, 2.5, 2.54, 2.54, 2.68, 2.75, 2.75], "W": [2.68, 2.7, 2.71, 2.71, 2.87]}, "guest_Voronoi_volume_A3": 13.1, "largest_move_of_the_host_A": 0.16, "guest_Bader_charge_e": -0.24, "guest_Hirshfeld_moment_muB": 0.0, "segregation_energy_eV": -0.14}}], "lowest_form": {"segregation_energy_eV": {"r²SCAN": -0.95, "PBEsol": -0.89, "RPBE": -0.81}, "agreement": "The methods agree on the sign. In r²SCAN, PBEsol and RPBE the boundary binds the guest. They span 0.14 eV, or 15% of the largest."}, "cohesion": {"method": "The cell is parted at the weakest cut that was found for the clean boundary (others may be as weak) by 13 Å of vacuum, with a dipole correction, and relaxed. The change in the work of separation is the guest's energy on the faces less that in its lowest form at the boundary (Rice and Wang's measure), so a positive one strengthens it and a negative one embrittles it. This is ideal brittle parting, with no plasticity, and it matters only as far as the guest gathers there. r²SCAN relaxed 4 of the potential's forms on the faces.", "lab_check": "Too few measurements could be compared to pass or fail our changes to cohesion in conducting compounds. r²SCAN had the right sign for 0 of 2 guests that mechanical tests find to strengthen NiAl's boundaries, or for 2 of 2 with the guest left where the cut finds it. No other compound was checked.", "with_the_guest_in_its_lowest_form_on_or_just_under_either_face": {"form": "in place of Si, 1.1 Å beneath the outermost plane of a face that ends in Si", "r²SCAN": {"site_without_the_guest": {"neighbours": "4 Si at a mean 2.50 Å and 4 W at a mean 2.62 Å", "Voronoi_volume_A3": 15.7}, "guest_off_that_site_A": 0.48, "guest_to_neighbours_A": {"Si": [2.29, 2.37, 2.45, 2.45, 2.81], "W": [2.63, 2.77, 2.77, 3.04]}, "guest_Voronoi_volume_A3": 16.4, "largest_move_of_the_host_A": 0.29, "guest_Bader_charge_e": -0.33, "guest_Hirshfeld_moment_muB": 0.0, "change_in_work_function_eV": 0.05, "segregation_energy_eV": -0.17}, "PBEsol": {"guest_Hirshfeld_moment_muB": 0.0}, "RPBE": {"guest_Hirshfeld_moment_muB": 0.0}, "change_in_work_of_separation_eV_per_guest": {"r²SCAN": 0.79, "PBEsol": 0.71, "RPBE": 0.68}, "at_this_coverage": {"r²SCAN": {"J_m2": 0.15, "percent_of_the_clean_work": 4.5}}, "agreement": "The methods agree on the sign. In r²SCAN, PBEsol and RPBE it raises the work of separation of the boundary. They span 0.11 eV, or 14% of the largest."}, "with_the_guest_left_where_that_cut_finds_it": "the same form"}, "structure": {"about": "The lowest form at the boundary, relaxed in r²SCAN, in Å, from the guest outwards. The boundary is normal to z.", "cell": [[9.084, 0.0, 0.0], [4.542, 9.029, 0.0], [0.0, 0.0, 28.266]], "atoms": "Ni 0.00 0.00 0.00; Si -0.77 -2.01 0.00; Si 1.63 -0.05 1.47; Si 1.63 -0.05 -1.47; W -0.69 1.09 2.22; W -0.69 1.09 -2.22; W 1.59 2.23 0.00; W 1.69 -2.36 0.00; Si -2.85 -0.07 1.31; Si -2.85 -0.07 -1.31; Si -0.69 3.25 1.12; Si -0.69 3.25 -1.12; W -2.93 2.18 0.00; Si -0.70 -1.21 3.39; Si -0.70 -1.21 -3.39; Si 1.59 2.18 2.75; Si 1.59 2.18 -2.75; Si 1.56 -2.34 2.72; Si 1.56 -2.34 -2.72; W -3.15 -2.39 0.00; W -0.69 -3.51 2.18; W -0.69 -3.51 -2.18; Si 3.85 -1.27 -1.13; Si 3.85 -1.27 1.13; W 1.58 -0.09 4.09; W 1.58 -0.09 -4.09; W 3.86 1.03 2.23; W 3.86 1.03 -2.23; Si -2.95 2.17 2.75; Si -2.95 2.17 -2.75; Si -2.94 -2.33 2.71; Si -2.94 -2.33 -2.71; Si -0.69 3.28 3.55; Si -0.69 3.28 -3.55; Si -0.69 1.02 4.76; Si -0.69 1.02 -4.76; Si 1.57 4.47 1.34; Si 1.57 4.47 -1.34; W -2.96 -0.09 4.09; W -2.96 -0.09 -4.09; Si 3.87 3.22 -1.12; Si 3.87 3.22 1.12; Si 3.87 -1.24 3.55; Si 3.87 -1.24 -3.55; Si -0.69 -3.46 4.73; Si -0.69 -3.46 -4.73; Si 1.59 2.18 5.41; Si 1.59 2.18 -5.41; Si 1.58 -2.34 5.39; Si 1.58 -2.34 -5.39; Si 3.86 3.31 3.53; Si 3.86 3.31 -3.53; Si 3.86 1.04 4.75; Si 3.86 1.04 -4.75; W -0.69 -1.22 6.07; W -0.69 -1.22 -6.07; W 1.58 4.43 4.10; W 1.58 4.43 -4.10; Si -2.96 2.18 5.41; Si -2.96 2.18 -5.41; Si -2.95 -2.34 5.39; Si -2.95 -2.34 -5.39; W -5.23 -3.49 2.21; W -5.23 -3.49 -2.21; Si 1.58 -0.10 6.71; Si 1.58 -0.10 -6.71; W -0.68 3.29 6.11; W -0.68 3.29 -6.11; W 3.85 -1.22 6.10; W 3.85 -1.22 -6.10; Si -2.96 -0.10 6.70; Si -2.96 -0.10 -6.70; Si -0.69 1.03 7.40; Si -0.69 1.03 -7.40; Si 6.14 4.49 1.34; Si 6.14 4.49 -1.34; Si -5.23 -3.48 4.75; Si -5.23 -3.48 -4.75; W 3.85 3.29 6.10; W 3.85 3.29 -6.10; Si 1.59 4.42 6.71; Si 1.59 4.42 -6.71; Si -0.69 -3.48 7.40; Si -0.69 -3.47 -7.40; Si 3.86 1.04 7.40; Si 3.86 1.04 -7.40; W 1.58 2.16 8.02; W 1.58 2.16 -8.02; W 1.58 -2.35 8.02; W 1.58 -2.35 -8.02; W 6.13 4.43 4.10; W 6.13 4.43 -4.10; Si -0.69 -1.24 8.69; Si -0.69 -1.24 -8.69; W -2.96 2.16 8.02; W -2.96 2.16 -8.02; W -2.96 -2.35 8.02; W -2.96 -2.35 -8.02; Si -0.69 3.27 8.70; Si -0.69 3.27 -8.70; Si 1.58 -0.10 9.37; Si 1.58 -0.10 -9.37; Si 3.86 -1.24 8.70; Si 3.86 -1.24 -8.70; Si -5.23 -3.48 7.40; Si -5.23 -3.48 -7.40; Si -2.96 -0.10 9.36; Si -2.96 -0.10 -9.37; Si 3.86 3.28 8.70; Si 3.86 3.28 -8.70; Si 6.13 4.42 6.71; Si 6.13 4.42 -6.71; W -0.69 1.02 10.03; W -0.69 1.02 -10.03; Si 1.58 4.41 9.37; Si 1.58 4.41 -9.37; W -0.69 -3.49 10.03; W -0.69 -3.49 -10.03; W 3.86 1.02 10.03; W 3.86 1.02 -10.03; Si 1.58 2.16 10.57; Si 1.58 2.16 -10.57; Si 1.58 -2.36 10.57; Si 1.58 -2.36 -10.57; Si -2.96 2.16 10.57; Si -2.96 2.16 -10.57; Si -2.96 -2.36 10.57; Si -2.96 -2.36 -10.57; Si -0.69 -1.25 11.36; Si -0.69 -1.25 -11.36; W -5.23 -3.49 10.03; W -5.23 -3.49 -10.03; Si -0.69 3.27 11.36; Si -0.69 3.27 -11.36; W 1.58 -0.11 11.92; W 1.58 -0.11 -11.92; Si 6.13 4.41 9.37; Si 6.13 4.41 -9.37; Si 3.86 -1.25 11.36; Si 3.86 -1.25 -11.36; W -2.96 -0.11 11.92; W -2.96 -0.11 -11.92; Si 3.86 3.27 11.36; Si 3.86 3.27 -11.36; W 1.58 4.41 11.92; W 1.58 4.41 -11.92; Si -0.69 0.93 12.79; Si -0.69 0.93 -12.79; Si 1.58 2.21 13.01; Si 1.58 2.21 -13.01; Si -0.69 -3.58 12.79; Si -0.69 -3.58 -12.79; Si 1.58 -2.31 13.01; Si 1.58 -2.31 -13.01; Si 3.85 0.93 12.79; Si 3.85 0.93 -12.79; Si -2.96 2.21 13.01; Si -2.96 2.21 -13.01; Si -2.96 -2.31 13.01; Si -2.96 -2.31 -13.01; W 6.13 4.41 11.92; W 6.13 4.41 -11.92; W -0.69 -1.29 14.13; Si -5.23 -3.58 12.79; Si -5.23 -3.58 -12.79; W -0.69 3.23 14.13; W 3.85 -1.29 14.13; W 3.85 3.23 14.13"}, "run_times": ["relaxations with the learned potential PET-MAD, which propose the guest's sites, 3 runs (81 to 168 atoms): 60 to 233 s each on 16 vCPUs (AMD EPYC, Intel Xeon).", "r²SCAN relaxation, 10 runs (81 to 168 atoms): 77 to 998 s each on 8 vCPUs (AMD EPYC, AMD EPYC 9755, Intel Xeon, Intel Xeon 6975P-C).", "r²SCAN single point, with a search for lower electronic states, in the DFT code (81 atoms): 318 s on 8 vCPUs (Intel Xeon).", "r²SCAN single point, with a search for lower electronic states, in the DFT code, 2 runs (81 to 168 atoms): 504 to 1,026 s each on 16 vCPUs (Intel Xeon, Intel Xeon Platinum 8259CL).", "PBEsol stresses of the perfect crystal, for its lattice, in the DFT code (3 atoms): 22 s on 16 vCPUs (AMD EPYC).", "PBEsol single point, with a search for lower electronic states, in the DFT code, 4 runs (81 to 168 atoms): 86 to 419 s each on 16 vCPUs (AMD EPYC, AMD EPYC 9755, Intel Xeon 6975P-C).", "PBEsol single point, with a search for lower electronic states, in the DFT code (81 atoms): 111 s on 8 vCPUs (AMD EPYC).", "RPBE stresses of the perfect crystal, for its lattice, in the DFT code (3 atoms): 25 s on 16 vCPUs (AMD EPYC).", "RPBE single point, with a search for lower electronic states, in the DFT code, 4 runs (81 to 168 atoms): 105 to 402 s each on 16 vCPUs (AMD EPYC, Intel Xeon, Intel Xeon 6975P-C).", "RPBE single point, with a search for lower electronic states, in the DFT code (81 atoms): 109 s on 8 vCPUs (AMD EPYC).", "r²SCAN relaxation, 5 runs (168 atoms): 400 to 1,173 s each on 16 vCPUs (Intel Xeon, Intel Xeon 6975P-C).", "r²SCAN single point, with a search for lower electronic states, in the DFT code, 6 runs (168 atoms): 49 to 65 s each on one H100.", "r²SCAN relaxation, 4 runs (168 atoms): 23 to 42 s each on one H100.", "r²SCAN single point, with a search for lower electronic states, in the DFT code, in which at least one calculation stopped for want of memory: 163 s on 16 vCPUs (AMD EPYC).", "r²SCAN single point, with a search for lower electronic states, in the DFT code (168 atoms): 519 s on 32 vCPUs (AMD EPYC).", "PBEsol single point, with a search for lower electronic states, in the DFT code (168 atoms): 27 s on one H100.", "RPBE single point, with a search for lower electronic states, in the DFT code (168 atoms): 29 s on one H100."]}